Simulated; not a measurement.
{"material": "amorphous SiO₂/largely crystalline HfO₂ with an oxide layer of 50% Be and 50% Nb", "family": "dipole layers between amorphous silica and largely crystalline hafnia", "design": {"dopant": "Nb", "codopant": "Be", "share": 50}, "added_cations_1e14_per_cm2": {"Be": 3.63, "Nb": 3.63}, "method": "Learned potentials made this structure. NEP89 quenched the two films, and PET-MAD relaxed them, and then, with every mass set to 25 u, melted the middle of the stack at 5000 K, held it at 3200 K for 4.5 ps, cooled it to 1400 K in 9 ps and then to 100 K, and relaxed it. r²SCAN at 500 eV (PAW, Γ point, dipole correction) then relaxed it for up to 12 steps, towards 0.12 eV/Å. Atoms tagged 0 stayed where the potentials put them, and those tagged 2 moved as one body. The undoped stacks' and crystalline oxides' values were calculated beforehand in the DFT code, with the same PAW files. A threshold shift is the vacuum step of a blank, which is the same stack with a layer of HfO₂, less this stack's.", "check_against_measurements": "This method missed its check: for six elements, differences between mean shifts were 0.32 V off, where 0.25 was allowed and predicting no change gives 0.44. That supports a large change's direction, and not its size. The other quantities are unchecked. No measured shift was compared for Be. No measured shift was compared for Nb.", "limits": "There is no silicon channel, gate metal or fixed charge, and the layer was put at the interface by hand. The potentials have no explicit long-range electrostatics. PET-MAD's energies favour large dipoles more than r²SCAN's do, so it probably exaggerates differences between layers. The slab's free faces can set its gap. The melt's height is fixed by an assumed volume for each oxide, which the added thickness mostly repeats.", "note": "This is one small glass. Its step scatters from glass to glass by 0.6 to 1.2 V, depending on the layer, so only the mean of many is a prediction. A state's shares are as the DFT code divides it among the atoms, and another division would give other shares.", "zero_of_the_shifts": "The blank only adds HfO₂ to HfO₂, which should shift nothing, yet its vacuum step lies 0.26 ± 0.05 V from that of the stack with no layer, for an unknown cause. So the zero of these shifts is unsure by about that much, and those from the blank were mostly more negative than the measured ones. This layer's mean shift is negative from the blank and positive from the stack with no layer, so the calculation doesn't show which way it moves a threshold.", "threshold_shift_of_all_cells_V": {"mean": -0.103, "standard_error": 0.074, "cells": 126, "mean_from_the_stack_with_no_layer": 0.166}, "r2SCAN": {"vacuum_step_hafnia_less_silica_eV": -2.108, "slab_gap_eV": 3.285, "highest_filled_state_shares": {"Si": 0.0, "O": 0.94, "Hf": 0.03, "Be": 0.02, "Nb": 0.01}, "lowest_empty_state_shares": {"Si": 0.0, "O": 0.36, "Hf": 0.11, "Be": 0.0, "Nb": 0.52}, "threshold_shift_V": 0.191, "largest_force_left_eV_per_angstrom": 0.071, "dopants": {"Be": {"effective_coordination_number": 3.81, "oxygen_bond_angstrom": 1.627, "share_of_its_oxygens_on_Si": 0.25, "share_of_its_oxygens_on_Hf": 0.83}, "Nb": {"effective_coordination_number": 4.14, "oxygen_bond_angstrom": 1.88, "share_of_its_oxygens_on_Si": 0.24, "share_of_its_oxygens_on_Hf": 0.76}}, "Si_O_Si_bridges": 42, "oxygens_on_one_Si": 12, "O_O_bonds": 0}, "structure_from_the_learned_potentials": {"cell_angstrom": [10.5, 10.5, 29.0], "elements": "Si Si O O Si O Si O O O O O Si O O O Si O O O O Si O O Si O O O O O Si O O O O O O Si O O Si O O O Si O O O O O O Si O Si O O O Si O Si Si O Si Si Si Si Si O Si O Si O O O O Hf O Hf O O Hf O O Hf Hf Hf O Hf Hf O Hf O O O O O O O O Hf Hf O O O Hf Hf O Hf O O O O O Hf O O Hf Hf O O O Hf O O O O O Hf O O O Hf Hf O O O O Hf Hf Hf O O O O O O O Be O O O O Be O Be Nb O Nb O O Be O Nb O Nb O", "tags": "1110110010101001010011110011100110001110111001110010000001111010000001102221222211111211211112222121222122122211211222111121112111222122112121211111111111111111111111", "positions_angstrom": [[8.405, 7.698, 11.49], [2.757, 3.66, 16.513], [9.317, 7.811, 10.151], [8.092, 8.083, 7.946], [0.325, 3.057, 9.334], [6.95, 8.39, 11.441], [3.524, 4.917, 7.971], [3.116, 3.634, 7.027], [1.374, 9.354, 11.966], [4.098, 6.416, 5.48], [3.171, 5.325, 11.752], [0.769, 2.7, 6.05], [0.553, 8.13, 12.695], [2.774, 8.664, 6.45], [2.64, 6.227, 7.612], [7.707, 1.436, 9.793], [5.498, 5.743, 6.112], [0.873, 4.405, 10.249], [1.29, 6.825, 5.524], [4.812, 10.078, 6.044], [4.995, 9.726, 10.628], [4.378, 5.502, 10.645], [3.429, 3.389, 15.074], [2.958, 0.718, 10.906], [6.309, 0.128, 6.238], [5.06, 5.32, 7.618], [6.265, 7.009, 14.432], [4.696, 7.092, 10.419], [3.59, 4.638, 9.52], [6.863, 2.955, 7.681], [2.055, 2.389, 7.007], [5.09, 1.656, 9.457], [0.949, 6.688, 11.965], [10.346, 6.828, 7.865], [1.585, 2.335, 8.565], [8.13, 5.674, 8.959], [1.19, 1.457, 12.771], [8.602, 2.184, 10.892], [3.192, 0.079, 13.561], [6.619, 6.899, 6.056], [1.511, 5.164, 11.654], [10.16, 2.075, 10.434], [8.05, 6.12, 11.63], [3.594, 10.123, 8.479], [2.75, 7.057, 6.219], [8.24, 3.746, 10.74], [5.91, 4.9, 10.67], [4.64, 8.115, 12.756], [6.418, 1.572, 5.479], [9.166, 7.465, 5.624], [8.27, 1.643, 12.347], [3.431, 10.082, 6.872], [10.021, 4.987, 6.113], [7.791, 7.989, 6.338], [2.642, 0.963, 6.509], [6.151, 4.342, 5.504], [6.517, 0.387, 7.823], [5.327, 8.316, 11.295], [9.403, 8.282, 12.599], [4.148, 0.354, 9.837], [2.183, 0.242, 12.265], [9.66, 3.036, 8.034], [7.523, 5.127, 10.446], [9.029, 7.041, 8.785], [10.364, 6.546, 6.254], [6.956, 3.012, 6.048], [6.589, 1.735, 8.708], [8.534, 3.008, 5.652], [9.867, 3.431, 6.459], [3.84, 4.643, 17.32], [5.096, 8.118, 14.309], [7.341, 9.453, 5.785], [6.078, 7.29, 23.515], [8.471, 9.039, 21.508], [3.271, 0.29, 23.463], [5.805, 3.751, 17.643], [5.75, 2.04, 21.704], [9.888, 0.286, 21.993], [6.078, 0.29, 23.516], [3.221, 9.041, 21.506], [0.205, 4.411, 18.167], [5.504, 1.756, 13.61], [9.062, 6.798, 15.239], [3.569, 1.758, 19.308], [0.941, 0.791, 17.247], [7.222, 9.039, 23.093], [4.651, 7.405, 19.958], [8.689, 1.967, 19.253], [4.636, 7.29, 21.989], [5.32, 9.347, 17.577], [8.802, 9.004, 19.068], [7.577, 0.589, 15.26], [7.032, 5.074, 16.588], [5.75, 5.539, 21.703], [3.22, 2.041, 21.506], [0.829, 0.287, 23.519], [3.22, 5.543, 21.506], [1.988, 0.344, 19.113], [8.519, 3.791, 23.467], [7.719, 5.557, 19.407], [1.974, 5.537, 23.094], [6.078, 3.791, 23.517], [0.499, 9.038, 21.706], [9.658, 2.659, 14.517], [7.223, 5.539, 23.094], [1.974, 2.038, 23.093], [10.212, 7.724, 19.888], [7.223, 2.039, 23.094], [0.828, 3.788, 23.521], [3.269, 3.79, 23.462], [4.236, 1.0, 15.567], [4.535, 0.053, 19.93], [8.47, 2.041, 21.509], [5.975, 0.575, 16.548], [5.16, 1.812, 18.081], [3.27, 7.29, 23.465], [9.886, 7.288, 21.994], [4.637, 3.791, 21.989], [7.884, 1.067, 17.623], [7.291, 7.608, 19.393], [9.737, 3.73, 19.889], [3.711, 5.592, 19.297], [0.498, 5.538, 21.707], [9.745, 0.224, 19.862], [9.204, 5.688, 18.139], [1.784, 5.171, 18.989], [0.498, 2.038, 21.708], [7.444, 2.197, 14.049], [4.24, 3.682, 19.839], [10.065, 10.5, 15.965], [0.83, 7.288, 23.518], [1.975, 9.036, 23.092], [9.886, 3.787, 21.994], [2.388, 9.825, 16.279], [8.52, 7.29, 23.468], [8.52, 0.288, 23.466], [7.295, 3.506, 19.025], [10.104, 8.398, 15.951], [4.638, 0.291, 21.99], [1.428, 8.948, 19.635], [5.749, 9.041, 21.703], [0.377, 9.23, 17.944], [8.47, 5.542, 21.508], [7.135, 10.164, 19.565], [1.621, 1.482, 15.412], [1.08, 4.244, 12.928], [5.77, 5.507, 18.757], [2.819, 0.467, 15.121], [2.749, 7.818, 18.537], [6.067, 2.714, 15.864], [10.26, 2.301, 17.914], [2.528, 2.413, 17.644], [8.574, 0.167, 16.44], [1.136, 7.107, 16.493], [4.709, 2.451, 14.918], [0.876, 2.75, 14.125], [7.552, 4.256, 13.946], [2.665, 8.046, 16.633], [5.503, 9.62, 14.684], [0.762, 8.344, 14.276], [4.745, 0.397, 14.016], [8.415, 9.001, 17.07], [5.708, 9.018, 19.35], [3.926, 7.541, 15.335], [7.549, 5.765, 14.999], [1.212, 4.144, 16.283]]}, "structure_after_r2SCAN": {"cell_angstrom": [10.5, 10.5, 29.0], "elements": "Si Si O O Si O Si O O O O O Si O O O Si O O O O Si O O Si O O O O O Si O O O O O O Si O O Si O O O Si O O O O O O Si O Si O O O Si O Si Si O Si Si Si Si Si O Si O Si O O O O Hf O Hf O O Hf O O Hf Hf Hf O Hf Hf O Hf O O O O O O O O Hf Hf O O O Hf Hf O Hf O O O O O Hf O O Hf Hf O O O Hf O O O O O Hf O O O Hf Hf O O O O Hf Hf Hf O O O O O O O Be O O O O Be O Be Nb O Nb O O Be O Nb O Nb O", "tags": "1110110010101001010011110011100110001110111001110010000001111010000001102221222211111211211112222121222122122211211222111121112111222122112121211111111111111111111111", "positions_angstrom": [[8.467, 7.631, 11.492], [3.076, 3.27, 16.355], [9.362, 7.782, 10.151], [8.092, 8.083, 7.946], [0.335, 3.04, 9.31], [7.011, 8.311, 11.379], [3.524, 4.917, 7.971], [3.116, 3.634, 7.027], [1.434, 9.25, 11.86], [4.098, 6.416, 5.48], [3.235, 5.262, 11.735], [0.769, 2.7, 6.05], [0.648, 8.004, 12.579], [2.774, 8.664, 6.45], [2.64, 6.227, 7.612], [7.732, 1.404, 9.752], [5.498, 5.743, 6.112], [0.896, 4.351, 10.235], [1.29, 6.825, 5.524], [4.812, 10.078, 6.044], [5.033, 9.653, 10.598], [4.428, 5.439, 10.616], [3.755, 3.064, 14.917], [3.004, 0.671, 10.86], [6.309, 0.128, 6.238], [5.06, 5.32, 7.618], [6.584, 6.791, 14.2], [4.751, 7.017, 10.288], [3.624, 4.576, 9.504], [6.863, 2.955, 7.681], [2.055, 2.389, 7.007], [5.115, 1.636, 9.479], [0.98, 6.562, 11.865], [10.346, 6.828, 7.865], [1.585, 2.335, 8.565], [8.13, 5.674, 8.959], [1.316, 1.316, 12.751], [8.673, 2.111, 10.828], [3.366, -0.142, 13.41], [6.619, 6.899, 6.056], [1.577, 5.047, 11.628], [10.218, 2.009, 10.378], [8.132, 6.046, 11.635], [3.594, 10.123, 8.479], [2.75, 7.057, 6.219], [8.292, 3.68, 10.731], [5.962, 4.847, 10.692], [4.749, 7.881, 12.652], [6.418, 1.572, 5.479], [9.166, 7.465, 5.624], [8.461, 1.44, 12.246], [3.431, 10.082, 6.872], [10.021, 4.987, 6.113], [7.791, 7.989, 6.338], [2.642, 0.963, 6.509], [6.151, 4.342, 5.504], [6.517, 0.387, 7.823], [5.392, 8.216, 11.192], [9.492, 8.193, 12.597], [4.2, 0.311, 9.821], [2.276, 0.111, 12.196], [9.66, 3.036, 8.034], [7.575, 5.068, 10.444], [9.029, 7.041, 8.785], [10.364, 6.546, 6.254], [6.956, 3.012, 6.048], [6.589, 1.735, 8.708], [8.534, 3.008, 5.652], [9.867, 3.431, 6.459], [4.157, 4.248, 17.169], [5.34, 7.816, 14.155], [7.341, 9.453, 5.785], [6.434, 6.837, 23.328], [8.827, 8.586, 21.321], [3.627, -0.164, 23.276], [6.123, 3.348, 17.484], [6.105, 1.587, 21.517], [10.244, -0.167, 21.806], [6.434, -0.162, 23.328], [3.577, 8.588, 21.319], [0.524, 3.985, 18.005], [5.751, 1.422, 13.471], [9.369, 6.348, 15.068], [3.888, 1.332, 19.122], [1.225, 0.379, 17.064], [7.578, 8.586, 22.906], [4.99, 6.965, 19.773], [9.013, 1.524, 19.051], [4.992, 6.837, 21.801], [5.644, 8.932, 17.402], [9.126, 8.562, 18.888], [7.856, 0.188, 15.09], [7.233, 4.75, 16.372], [6.105, 5.086, 21.516], [3.576, 1.588, 21.319], [1.185, -0.166, 23.332], [3.576, 5.09, 21.319], [2.318, -0.079, 18.929], [8.875, 3.338, 23.28], [8.053, 5.129, 19.234], [2.33, 5.084, 22.906], [6.434, 3.338, 23.33], [0.855, 8.586, 21.518], [9.837, 2.432, 14.539], [7.579, 5.086, 22.906], [2.33, 1.585, 22.906], [10.546, 7.281, 19.706], [7.579, 1.586, 22.907], [1.184, 3.335, 23.334], [3.625, 3.337, 23.274], [4.478, 0.688, 15.432], [4.878, -0.382, 19.743], [8.826, 1.588, 21.322], [6.237, 0.161, 16.338], [5.462, 1.397, 17.903], [3.626, 6.837, 23.277], [10.242, 6.834, 21.806], [4.993, 3.338, 21.802], [8.182, 0.626, 17.467], [7.628, 7.164, 19.217], [10.09, 3.299, 19.719], [4.035, 5.165, 19.118], [0.854, 5.085, 21.52], [10.1, -0.219, 19.664], [9.519, 5.248, 17.945], [2.102, 4.754, 18.81], [0.854, 1.585, 21.521], [7.683, 1.886, 13.967], [4.574, 3.245, 19.66], [10.334, 10.103, 15.838], [1.186, 6.835, 23.331], [2.331, 8.584, 22.905], [10.242, 3.334, 21.807], [2.67, 9.479, 16.079], [8.875, 6.837, 23.281], [8.876, -0.165, 23.279], [7.653, 3.082, 18.812], [10.374, 7.965, 15.793], [4.994, -0.162, 21.803], [1.754, 8.535, 19.445], [6.104, 8.588, 21.516], [0.721, 8.767, 17.749], [8.826, 5.089, 21.321], [7.472, 9.708, 19.411], [1.857, 1.198, 15.294], [1.193, 4.096, 12.908], [6.108, 5.071, 18.62], [3.045, 0.19, 14.97], [3.072, 7.418, 18.352], [6.378, 2.327, 15.715], [10.556, 1.899, 17.726], [2.819, 2.063, 17.51], [8.847, -0.236, 16.266], [1.47, 6.704, 16.256], [4.995, 2.107, 14.767], [1.047, 2.597, 14.124], [7.73, 3.95, 13.747], [2.955, 7.694, 16.456], [5.707, 9.326, 14.543], [0.982, 8.108, 14.142], [4.941, 0.108, 13.853], [8.706, 8.565, 16.914], [6.034, 8.58, 19.169], [4.248, 7.162, 15.21], [7.776, 5.448, 14.791], [1.525, 3.76, 16.078]]}, "run_times": ["melt and quench of 2 cells with the learned potential PET-MAD, 64 runs (166 atoms): 3,505 to 8,430 s each on 4 vCPUs (AMD EPYC).", "r²SCAN relaxation, 128 runs (166 atoms): 115 to 928 s each on 16 vCPUs (AMD EPYC, Intel Xeon).", "HSE06 single point, 4 runs (166 atoms): 408 to 660 s each on 16 vCPUs (AMD EPYC, Intel Xeon)."]}